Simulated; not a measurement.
{"series": "Al(CH3)2* → Al(CH3)* + CH3* on NiAl(110)", "what_changes": "the layer that covers the face", "about": "These values are gathered from the members' own records, and the series may have further members that aren't given here. A pair of members is compared in the methods that have both. The methods disagree on it if two put it in opposite orders, each by more than any stated margin, and it's otherwise too close to tell if one is within that margin. Signs are counted likewise. A percentage is null where the mean size is within the margin. Agreement between methods doesn't show that they're right.", "quantities": [{"quantity": "the top above the reactants, in eV", "methods_and_checks": ["Plane-wave PAW DFT. rev-vdW-DF2 made the structures and vibrations, from starts that learned potentials proposed, and r²SCAN+rVV10, optB88-vdW and RPBE are single points on those structures. optB88-vdW is close kin to rev-vdW-DF2, so their agreement shows little. RPBE has no dispersion, so it binds large fragments too weakly, to the slab and to each other. A star marks what is adsorbed. Energies are electronic, with no zero-point energy unless they say so. PET-MAD ran with D3 dispersion. A covered cell keeps its whole layer, and no barrier to getting through that is counted. Against 15 barriers of small molecules on Ru, Rh, Ir and NiAl, derived from measurements (three are those of functionals that match molecular beams, one of them RPBE), the mean absolute error was 0.41 eV (46% of the mean size) in rev-vdW-DF2, 0.50 (55%) in r²SCAN+rVV10, 0.35 (39%) in optB88-vdW and 0.16 (18%) in RPBE. On average rev-vdW-DF2 put the 7 from the gas 0.56 eV (77%) too low, the 5 splittings on the surface 0.29 eV (31%) too low and the 3 recombinations 0.28 eV (22%) too high. In rev-vdW-DF2, 29 differences between them of over 0.2 eV (0.87 on average) were 58% off, and 86% had the right sign. So rev-vdW-DF2 missed our pass mark (0.2 eV and 25%, with differences under 50% off and 85% right in sign). RPBE met it. Trends between faces are barely tested. No measured case had a halogen, a precursor or a large ligand, or was on Mo or a silicide. That check is of clean faces. Among spectators only two values were checked, water's binding among O on Ru and CO's barrier to burning among O on Rh (with 0.44 of a layer, against the measured 0.5), and the mean absolute error was 0.18 eV (20% of the mean size) in rev-vdW-DF2, 0.33 (37%) in r²SCAN+rVV10, 0.18 (21%) in optB88-vdW and 0.27 (30%) in RPBE. These are too few for a pass."], "members": [{"member": "none", "rev-vdW-DF2": 0.42, "r²SCAN+rVV10": 0.36, "optB88-vdW": 0.45, "RPBE": 0.56}, {"member": "CH*, 6 in the cell, or 6.4 a nm²", "note": "Its own record lists doubts. ", "rev-vdW-DF2": 0.46, "r²SCAN+rVV10": 0.55, "optB88-vdW": 0.47, "RPBE": 0.44}], "agreement": {"margin": 0.05, "all methods but RPBE": {"on_each_member's_sign": {"agree": 2, "disagree": 0}, "on_each_pair's_order": {"agree": 0, "disagree": 0, "too_close_to_tell": 1}}, "all methods": {"on_each_member's_sign": {"agree": 2, "disagree": 0}, "on_each_pair's_order": {"agree": 0, "disagree": 1}}, "r²SCAN+rVV10 against rev-vdW-DF2": {"on_each_member's_sign": {"agree": 2, "disagree": 0}, "on_each_pair's_order": {"agree": 0, "disagree": 0, "too_close_to_tell": 1}, "mean_difference": 0.015, "mean_absolute_difference_as_percent_of_the_mean_size": 17.0, "mean_absolute_difference_in_changes_between_members_as_percent_of_their_mean_size": null}, "optB88-vdW against rev-vdW-DF2": {"on_each_member's_sign": {"agree": 2, "disagree": 0}, "on_each_pair's_order": {"agree": 0, "disagree": 0, "too_close_to_tell": 1}, "mean_difference": 0.02, "mean_absolute_difference_as_percent_of_the_mean_size": 4.5, "mean_absolute_difference_in_changes_between_members_as_percent_of_their_mean_size": null}, "RPBE against rev-vdW-DF2": {"on_each_member's_sign": {"agree": 2, "disagree": 0}, "on_each_pair's_order": {"agree": 0, "disagree": 0, "too_close_to_tell": 1}, "mean_difference": 0.06, "mean_absolute_difference_as_percent_of_the_mean_size": 18.2, "mean_absolute_difference_in_changes_between_members_as_percent_of_their_mean_size": null}}}]}